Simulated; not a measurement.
{"formula": "SrWO4", "space_group": "P4/nbm", "property": "phonon spectrum", "method": {"name": "harmonic phonons by finite displacements in r²SCAN", "program": "Our DFT code for the forces and phonopy 4.13 for the interpolation, with our own scripts for the force constants and sums", "known_error": "In our tests of r²SCAN, 11 of 136 crystals with a measured structure had an imaginary mode, and in 7 crystals whose lowest mode was at 20i to 73i cm⁻¹, VASP's lay within 9 cm⁻¹ of it."}, "notes": ["The force constants are from frozen waves at 7 distinct wavevectors, on a superlattice that is at least 15 Å across.", "The LO–TO splitting is from Born charges and ε∞ found by perturbation theory in our DFT code with r²SCAN.", "The zone's boundary is listed only where a wave doubles the cell.", "The dispersion's lines are in the reciprocal axes of the conventional cell, and run from Γ up to the wave that doubles the primitive cell. A point with * is interpolated, which is least sure for the lowest branches, and can make a real mode imaginary. At ζ = 0 the longitudinal modes have their shift for that direction.", "A negative frequency is an imaginary one.", "The values leave out spin–orbit coupling.", "The remaining notes are on the crystal's structure and ground state.", "In a wide-gap oxide of Ti, V, Nb, Ta, Mo or W, the gap in r²SCAN is typically 0 to 15% below the measured edge of absorption, by our tests."], "caution": "Some of these results are doubtful; see the notes after them.", "structure": {"origin_choice": 2, "cell": {"a": 5.864, "c": 5.079}, "sites": [["Sr", "2a", 0.25, 0.25, 0], ["W", "2d", 0.75, 0.25, 0.5], ["O", "8m", 0.0825, 0.9175, 0.2777]], "relaxed_in": "r²SCAN", "starting_structure": "a guess, made by putting other elements into another crystal's structure, and relaxing or resizing it with learned potentials"}, "values": {"has_imaginary_modes": true, "most_imaginary_frequency_cm-1": -30, "most_imaginary_at": "A", "highest_frequency_cm-1": 926, "optical_frequencies_at_gamma_cm-1": [57, 57, 117, 120, 120, 143, 143, 146, 151, 151, 156, 186, 257, 260, 260, 274, 312, 341, 341, 341, 370, 370, 423, 425, 436, 772, 772, 778, 792, 813, 813, 908, 921], "frequencies_at_zone_boundary_cm-1": {"A": [-30, -30, 94, 94, 95, 95, 100, 100, 127, 127, 146, 146, 172, 172, 234, 234, 276, 276, 318, 318, 348, 348, 355, 355, 375, 375, 432, 432, 790, 790, 796, 796, 820, 820, 920, 920], "X": [45, 45, 77, 77, 82, 82, 140, 140, 145, 145, 146, 146, 206, 206, 226, 226, 230, 230, 306, 306, 310, 310, 387, 387, 402, 402, 419, 419, 782, 782, 796, 796, 843, 843, 917, 917], "Z": [58, 58, 77, 77, 112, 112, 113, 130, 130, 131, 136, 151, 151, 180, 190, 256, 256, 296, 310, 310, 318, 344, 344, 369, 369, 391, 435, 436, 767, 791, 791, 792, 792, 902, 905, 926], "R": [64, 64, 76, 76, 89, 89, 137, 137, 145, 145, 147, 147, 206, 206, 216, 216, 242, 242, 306, 306, 328, 328, 363, 363, 411, 411, 414, 414, 778, 778, 792, 792, 843, 843, 919, 919], "M": [67, 67, 86, 86, 108, 108, 112, 112, 115, 115, 139, 139, 173, 173, 231, 231, 301, 301, 319, 319, 329, 329, 354, 354, 375, 375, 429, 429, 770, 770, 792, 792, 847, 847, 917, 917]}, "dispersion_cm-1": {"(ζ, 0, 0)": {"ζ = 0": [0, 0, 0, 57, 57, 117, 120, 130, 143, 146, 151, 151, 156, 173, 186, 257, 260, 260, 274, 312, 341, 341, 370, 370, 380, 423, 425, 436, 772, 778, 792, 813, 813, 875, 908, 921], "ζ = 1/4*": [26, 39, 54, 55, 71, 104, 127, 142, 144, 146, 150, 153, 167, 181, 201, 243, 250, 258, 283, 315, 317, 331, 377, 381, 393, 412, 418, 432, 773, 786, 789, 808, 822, 864, 912, 920], "ζ = 1/2": [45, 45, 77, 77, 82, 82, 140, 140, 145, 145, 146, 146, 206, 206, 226, 226, 230, 230, 306, 306, 310, 310, 387, 387, 402, 402, 419, 419, 782, 782, 796, 796, 843, 843, 917, 917]}, "(ζ, ζ, 0)": {"ζ = 0": [0, 0, 0, 57, 57, 117, 120, 130, 143, 146, 151, 151, 156, 173, 186, 257, 260, 260, 274, 312, 341, 341, 370, 370, 380, 423, 425, 436, 772, 778, 792, 813, 813, 875, 908, 921], "ζ = 1/4*": [50, 58, 58, 61, 76, 110, 122, 129, 133, 135, 147, 161, 161, 208, 211, 227, 245, 272, 293, 316, 323, 348, 356, 369, 400, 409, 411, 432, 772, 784, 785, 803, 830, 861, 914, 919], "ζ = 1/2": [67, 67, 86, 86, 108, 108, 112, 112, 115, 115, 139, 139, 173, 173, 231, 231, 301, 301, 319, 319, 329, 329, 354, 354, 375, 375, 429, 429, 770, 770, 792, 792, 847, 847, 917, 917]}, "(0, 0, ζ)": {"ζ = 0": [0, 0, 0, 57, 57, 117, 120, 120, 143, 143, 146, 151, 151, 186, 204, 257, 260, 260, 296, 312, 341, 341, 341, 370, 370, 423, 425, 436, 772, 772, 778, 813, 813, 900, 908, 921], "ζ = 1/4*": [45, 45, 58, 58, 73, 123, 125, 125, 131, 131, 141, 151, 151, 188, 195, 259, 259, 280, 296, 311, 328, 342, 342, 370, 370, 411, 430, 435, 774, 776, 776, 808, 808, 901, 906, 923], "ζ = 1/2": [58, 58, 77, 77, 112, 112, 113, 130, 130, 131, 136, 151, 151, 180, 190, 256, 256, 296, 310, 310, 318, 344, 344, 369, 369, 391, 435, 436, 767, 791, 791, 792, 792, 902, 905, 926]}}, "density_of_states": {"bin_width_cm-1": 50, "percent_of_modes": [3, 11, 16, 8, 7, 6, 10, 9, 7, 0, 0, 0, 0, 0, 0, 10, 5, 2, 6], "percent_imaginary": 0.2}, "mean_frequency_cm-1": null, "zero_point_energy_meV_per_atom": null, "vibrational_entropy_J_per_K_mol_atoms": null, "isochoric_heat_capacity_J_per_K_mol_atoms": null}, "measured": ["Measured on SrWO4 (I41/a): highest zone-centre phonon 921 cm⁻¹ (room-temperature Raman scattering)."], "ground_state": {"method": "r²SCAN", "program": "our DFT code", "energy_above_hull_meV_per_atom": 46, "magnetic_order": "none"}, "notes_on_the_results": {"notes": ["There are imaginary modes at 1 of the 7 wavevectors that were calculated. The lowest calculated mode is 30i cm⁻¹ at A. It has 73% of its kinetic energy on W, 14% on Sr and 13% on O, and moves the atoms mostly perpendicular to c. W moves furthest. So the crystal would distort at 0 K, unless zero-point motion prevents it. Heat can make such a structure stable, which harmonic phonons can't show.", "The optical frequencies at Γ are without the shift of the longitudinal modes, which takes none above the highest.", "The sums over the modes don't count as values, since they need every mode to be real. With every imaginary mode, which is 0.2% of all, taken as a real one of the same size, the sums over the zone give a mean frequency of 358 cm⁻¹, a zero-point energy of 66.6 meV per atom, and at 298 K an entropy of 23.4 and a heat capacity of 19.0 J/(K·mol of atoms). The lowest gap in the spectrum runs from 436 to 767 cm⁻¹.", "The remaining notes are on the crystal's structure and ground state.", "The crystal's relaxation began in space group P2/c with 12 atoms in the primitive cell, and ended within 0.03 Å of the higher symmetry of space group P4/nbm.", "The crystal lies 46 meV per atom above another structure of this formula, one from the Materials Project in space group I4_1/a."]}, "run_times": {"this_property": ["Our DFT code, r²SCAN single point, 28 runs: from 9 s (12 atoms, 64 k-points) to 32 s (24 atoms, 32 k-points) on 4 vCPUs (AMD EPYC), summing to 11 min.", "Our DFT code, r²SCAN single point, 11 runs (48 atoms, 16 k-points): 19 to 27 s each on 16 vCPUs (AMD EPYC), summing to 4.5 min.", "Our DFT code, r²SCAN DFPT permittivity and Born charges with their ground state (12 atoms, 48 k-points, further k-points of its own for the field's response): 16 s on 4 vCPUs (AMD EPYC).", "phonopy, phonon spectrum and thermal properties from given force constants (12 atoms): 2 s on 4 vCPUs (AMD EPYC).", "phonopy, phonon density of states from given force constants (12 atoms): 1 s on 4 vCPUs (AMD EPYC).", "phonopy, phonon dispersion from given force constants (12 atoms): 2 s on 4 vCPUs (AMD EPYC).", "Together these used 2.0 vCPU-hours."]}}